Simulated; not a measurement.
{"formula": "Hf2Zr2O", "space_group": "P4/mmm", "property": "orbital make-up of the electronic states", "method": {"name": "r²SCAN, with Löwdin's projections of the states", "program": "our DFT code", "known_error": "In our tests on 61 crystals, our DFT code and VASP agreed within 0.05 eV on a centre and 1 point on a share nine times in ten, but another choice of orbitals often changes a share by 10 to 60% of itself, and typically moves a centre by 0.1 eV, or by 0.3 for an early metal's d and 0.7 for a metal's p."}, "notes": ["Our DFT code projects the states on free atoms' orbitals, made orthogonal by Löwdin's method, and our own script averages over energy, so counts and shares are approximate.", "A shell's centre is the mean energy of the middle 80% of its filled states, over all its element's atoms, and its marks are the means around their 10% and 90% points. Its count includes its share of the bonds, so a formally empty shell has one too.", "What a shell has below the lowest energy that is counted, as in the 2s bands of N, O and F, is left out, so its count can be short.", "Energies are from the Fermi level, and states are counted down to −12 eV. A shell may have gaps between its marks, so its centre is a mean and needn't be a level. Weight in a distant band can pull a mark far out, and the centre too.", "Densities of states are of both spins, and are converged to about 5%, except beside narrow peaks and in dips. Those at the Fermi level are averaged over about 0.1 eV, so beside a steep edge they take in its tail.", "The rest of the states lies in shells that aren't named, such as most elements' outer s, or in no orbital, as between the atoms. Most metals' empty p shells aren't projected on, so their neighbours' counts and shares take in part of that weight.", "These states are calculated without spin–orbit coupling, which would split Hf 5d."], "values": {"filled_shells": {"Hf 5d": {"electrons_per_atom": 2.9, "centre_eV": -1.52, "lower_mark_eV": -4.2, "upper_mark_eV": -0.3}, "Zr 4d": {"electrons_per_atom": 3.0, "centre_eV": -1.74, "lower_mark_eV": -5.5, "upper_mark_eV": -0.4}, "O 2p": {"electrons_per_atom": 4.8, "centre_eV": -7.17, "lower_mark_eV": -8.1, "upper_mark_eV": -5.8}}, "states_at_the_fermi_level_per_eV_per_atom": 0.67, "mean_states_per_eV_per_atom_in_ranges_from_the_fermi_level": {"−1.5 to 0 eV": 0.85, "−0.3 to 0 eV": 0.84, "0 to 0.3 eV": 0.57, "0 to 1.5 eV": 0.82}, "shares_at_the_fermi_level_percent": {"Hf 5d": 45, "Zr 4d": 36, "O 2p": 1, "the rest": 18}, "states_at_the_fermi_level_per_eV_per_atom_of_its_element": {"Hf 5d": 0.75, "Zr 4d": 0.6, "O 2p": 0.029}}, "structure": {"cell": {"a": 4.562, "c": 4.44}, "sites": [["Hf", "1a", 0, 0, 0], ["Hf", "1c", 0.5, 0.5, 0], ["Zr", "2e", 0, 0.5, 0.5], ["O", "1b", 0, 0, 0.5]], "relaxed_in": "r²SCAN", "starting_structure": "a calculated one from the Alexandria database"}, "ground_state": {"method": "r²SCAN", "program": "our DFT code", "energy_above_hull_meV_per_atom": 55, "magnetic_order": "none"}, "notes_on_the_results": {"notes": ["Within 1.5 eV of the Fermi level the density of states, per eV and atom and averaged over about 0.1 eV, is highest (1.17) at +1.25 eV. Within 1.5 eV of the Fermi level it is lowest (0.53) at +0.25 eV."]}, "run_times": {"this_property": ["Our DFT code, r²SCAN single point with density of states (5 atoms, 8×8×8 k-mesh, 15×15×15 k-mesh for the density of states): 31 s on 4 vCPUs (AMD EPYC)."]}}